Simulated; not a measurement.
{"formula": "BaTb2NiO5", "space_group": "Immm", "property": "infrared spectrum", "method": {"name": "r²SCAN+U (U = 2.4 eV on Ni), from the harmonic vibrations at Γ and the Born charges, with those charges from Berry phases, and with the electronic permittivity in HSE06", "program": "our DFT code", "known_error": "In our tests of r²SCAN on 200 measured infrared and Raman lines of 41 crystals, half of the frequencies were within 1.6% and nine in ten within 7%, soft ones worst, but no intensity was compared with a measurement; none of those tests used our PAW files with 4f in the core or was on a magnet."}, "notes": ["In our tests HSE06's electronic permittivity was 5% below the measured one in MnO, and 7 to 25% below PBEsol+U's in four oxides.", "By symmetry, the optical modes are 3Ag + B1g + 2B2g + 3B3g, seen in Raman spectra alone; 5B1u + 5B2u + 4B3u, seen in infrared spectra alone; and Au, seen in neither.", "Only a few kinds of bond are examined in naming a mode's motion, so it may also stretch others.", "The magnetic order has less symmetry than the atoms, and the modes are averaged over its domains, so any splitting that it causes is left out.", "The lines are at their harmonic, transverse frequencies. Stability away from Γ wasn't calculated. Intensities are areas, averaged over directions and for a mole of the formula as it's written. A relative one has the largest as 100, and is null where symmetry forbids the line. Brackets give the direction of the field that is absorbed. Only the main shares of the kinetic energy are given.", "The remaining notes are on the crystal's structure and ground state.", "Tb is calculated as trivalent, with its 4f electrons held in the core, so their moment and levels are left out. Its PAW file is pslibrary's, regenerated with an added f projector that was set by agreement with VASP.", "Tb's filled 4f level can really lie above the anions' bands, and narrow the gap greatly.", "In our tests on oxides of divalent Mn or Ni, the gap in r²SCAN with a U was mostly too narrow, by up to 1.8 eV.", "r²SCAN+U can choose the wrong magnetic order, or give one to a crystal that really has none."], "values": {"infrared_active_lines": 14, "strongest_line_cm-1": 314, "its_intensity_km_per_mol": 1588, "total_intensity_km_per_mol": 6424, "highest_polar_longitudinal_frequency_cm-1": 796, "lines": [{"frequency_cm-1": 46, "symmetry": "B3u (∥ a)", "relative_intensity": 4, "raman_active": false, "kinetic_energy": "Ba 77%, Tb 18%"}, {"frequency_cm-1": 94, "symmetry": "B2u (∥ b)", "relative_intensity": 2, "raman_active": false, "kinetic_energy": "Ba 37%, Tb 31%, Ni 24%"}, {"frequency_cm-1": 107, "symmetry": "B1u (∥ c)", "relative_intensity": 4, "raman_active": false, "kinetic_energy": "Ba 73%"}, {"frequency_cm-1": 118, "symmetry": "B2g", "relative_intensity": null, "raman_active": true, "kinetic_energy": "Tb 100%"}, {"frequency_cm-1": 120, "symmetry": "B2u (∥ b)", "relative_intensity": 13, "raman_active": false, "kinetic_energy": "O 39%, Ba 34%, Ni 28%"}, {"frequency_cm-1": 173, "symmetry": "B3g", "relative_intensity": null, "raman_active": true, "kinetic_energy": "O 94%"}, {"frequency_cm-1": 175, "symmetry": "Ag", "relative_intensity": null, "raman_active": true, "kinetic_energy": "Tb 100%"}, {"frequency_cm-1": 177, "symmetry": "B2u (∥ b)", "relative_intensity": 0, "raman_active": false, "kinetic_energy": "O 71%, Ni 23%"}, {"frequency_cm-1": 179, "symmetry": "B3u (∥ a)", "relative_intensity": 38, "raman_active": false, "kinetic_energy": "Ni 43%, O 30%, Tb 27%"}, {"frequency_cm-1": 203, "symmetry": "B3g", "relative_intensity": null, "raman_active": true, "kinetic_energy": "Tb 93%"}, {"frequency_cm-1": 206, "symmetry": "B1u (∥ c)", "relative_intensity": 19, "raman_active": false, "kinetic_energy": "Ni 76%", "motion": "stretches Ni–O"}, {"frequency_cm-1": 251, "symmetry": "Au", "relative_intensity": null, "raman_active": false, "kinetic_energy": "O 100%"}, {"frequency_cm-1": 267, "symmetry": "B2u (∥ b)", "relative_intensity": 69, "raman_active": false, "kinetic_energy": "O 72%"}, {"frequency_cm-1": 308, "symmetry": "B3u (∥ a)", "relative_intensity": 62, "raman_active": false, "kinetic_energy": "O 71%, Ni 28%"}, {"frequency_cm-1": 313, "symmetry": "B2g", "relative_intensity": null, "raman_active": true, "kinetic_energy": "O 100%"}, {"frequency_cm-1": 314, "symmetry": "B1u (∥ c)", "relative_intensity": 100, "raman_active": false, "kinetic_energy": "O 73%, Tb 25%"}, {"frequency_cm-1": 338, "symmetry": "B1g", "relative_intensity": null, "raman_active": true, "kinetic_energy": "O 100%"}, {"frequency_cm-1": 381, "symmetry": "B2u (∥ b)", "relative_intensity": 47, "raman_active": false, "kinetic_energy": "O 97%", "motion": "stretches Ni–O"}, {"frequency_cm-1": 417, "symmetry": "B1u (∥ c)", "relative_intensity": 22, "raman_active": false, "kinetic_energy": "O 99%"}, {"frequency_cm-1": 429, "symmetry": "Ag", "relative_intensity": null, "raman_active": true, "kinetic_energy": "O 100%"}, {"frequency_cm-1": 429, "symmetry": "B3g", "relative_intensity": null, "raman_active": true, "kinetic_energy": "O 100%", "motion": "stretches Ni–O"}, {"frequency_cm-1": 529, "symmetry": "Ag", "relative_intensity": null, "raman_active": true, "kinetic_energy": "O 100%", "motion": "stretches Ni–O"}, {"frequency_cm-1": 573, "symmetry": "B1u (∥ c)", "relative_intensity": 2, "raman_active": false, "kinetic_energy": "O 100%"}, {"frequency_cm-1": 765, "symmetry": "B3u (∥ a)", "relative_intensity": 22, "raman_active": false, "kinetic_energy": "O 82%, Ni 18%", "motion": "stretches Ni–O"}]}, "structure": {"cell": {"a": 3.775, "b": 5.781, "c": 11.396}, "sites": [["Ba", "2a", 0, 0, 0], ["Tb", "4j", 0.5, 0, 0.2971], ["Ni", "2c", 0.5, 0.5, 0], ["O", "2d", 0.5, 0, 0.5], ["O", "8l", 0, 0.2401, 0.3512]], "relaxed_in": "r²SCAN+U (U = 2.4 eV on Ni)", "starting_structure": "a calculated one from the Materials Project"}, "ground_state": {"method": "r²SCAN+U", "program": "our DFT code", "energy_above_hull_meV_per_atom": 3, "magnetic_order_without_4f_moments": "antiferromagnetic"}, "notes_on_the_results": {"notes": ["The Born charges, as means over directions and each element's atoms, are 2.86 for Ba, 3.72 for Tb, 1.87 for Ni and −2.43 for O. A line's dipole needn't follow from the mean Born charges, since their principal values run from −2.97 to −1.68 for O."]}, "run_times": {"this_property": ["Our DFT code, r²SCAN+U finite-difference Γ-point phonons with their ground state (18 atoms, 72 k-points, spin-polarised): 19 min on 16 vCPUs (AMD EPYC).", "Our DFT code, r²SCAN+U single point with Berry-phase polarisation, 17 runs (18 atoms, 100 k-points, spin-polarised): 12 to 54 s each on 16 vCPUs (AMD EPYC), summing to 9.0 min.", "Our DFT code, HSE06 single point (18 atoms, 3×3×3 k-mesh, spin-polarised): 3.0 min on 16 vCPUs (AMD EPYC).", "Our DFT code, HSE06 DFPT permittivity and Born charges with their ground state (18 atoms, 3×3×3 k-mesh, spin-polarised): 13 min on 32 vCPUs (AMD EPYC).", "Together these used 15 vCPU-hours."]}}